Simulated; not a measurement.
{"formula": "La2Al3Si4", "space_group": "Cmce", "property": "orbital make-up of the electronic states", "method": {"name": "r²SCAN, with Löwdin's projections of the states", "program": "our DFT code", "known_error": "In our tests on 61 crystals, our DFT code and VASP agreed within 0.05 eV on a centre and 1 point on a share nine times in ten, but another choice of orbitals often changes a share by 10 to 60% of itself, and typically moves a centre by 0.1 eV, or by 0.3 for an early metal's d and 0.7 for a metal's p."}, "notes": ["Our DFT code projects the states on free atoms' orbitals, made orthogonal by Löwdin's method, and our own script averages over energy, so counts and shares are approximate.", "A shell's centre is the mean energy of the middle 80% of its filled states, over all its element's atoms, and its marks are the means around their 10% and 90% points. Its count includes its share of the bonds, so a formally empty shell has one too.", "Energies are from the Fermi level, and states are counted down to −12 eV, or −17 for La 5d, Al 3p and Si 3p. A shell may have gaps between its marks, so its centre is a mean and needn't be a level. Weight in a distant band can pull a mark far out, and the centre too.", "Densities of states are of both spins, and are converged to about 5%, except beside narrow peaks and in dips. Those at the Fermi level are averaged over about 0.1 eV, so beside a steep edge they take in its tail.", "The rest of the states lies in shells that aren't named, such as most elements' outer s, or in no orbital, as between the atoms. Most metals' empty p shells aren't projected on, so their neighbours' counts and shares take in part of that weight.", "The d shell of La is wide enough to take in part of the neighbours' states, so its weight in the filled states and at the Fermi level can be too high.", "The f shell of La is empty in the free atom, so its count is mixed in from other states, and its weight in the filled states and at the Fermi level depends much on the projection."], "values": {"filled_shells": {"La 5d": {"electrons_per_atom": 2.3, "centre_eV": -3.34, "lower_mark_eV": -8.2, "upper_mark_eV": -0.9}, "La 4f": {"electrons_per_atom": 0.2, "centre_eV": -1.84, "lower_mark_eV": -5.2, "upper_mark_eV": -0.3}, "Al 3p": {"electrons_per_atom": 1.9, "centre_eV": -4.66, "lower_mark_eV": -9.3, "upper_mark_eV": -1.6}, "Si 3p": {"electrons_per_atom": 2.8, "centre_eV": -3.14, "lower_mark_eV": -6.7, "upper_mark_eV": -1.0}}, "states_at_the_fermi_level_per_eV_per_atom": 0.31, "mean_states_per_eV_per_atom_in_ranges_from_the_fermi_level": {"−1.5 to 0 eV": 0.3, "−0.3 to 0 eV": 0.23, "0 to 0.3 eV": 0.38, "0 to 1.5 eV": 0.62}, "shares_at_the_fermi_level_percent": {"La 5d": 31, "Si 3p": 25, "Al 3p": 14, "La 4f": 8, "the rest": 22}, "states_at_the_fermi_level_per_eV_per_atom_of_its_element": {"La 5d": 0.44, "La 4f": 0.11, "Al 3p": 0.13, "Si 3p": 0.17}}, "structure": {"cell": {"a": 6.027, "b": 15.046, "c": 7.869}, "sites": [["La", "8f", 0, 0.1127, 0.4152], ["Al", "4a", 0, 0, 0], ["Al", "8e", 0.25, 0.2831, 0.25], ["Si", "8e", 0.25, 0.4486, 0.25], ["Si", "8f", 0, 0.1882, 0.0496]], "relaxed_in": "r²SCAN", "starting_structure": "a calculated one from the Open Quantum Materials Database"}, "ground_state": {"method": "r²SCAN", "program": "our DFT code", "energy_above_hull_meV_per_atom": 78, "magnetic_order": "none"}, "notes_on_the_results": {"notes": ["Within 1.5 eV of the Fermi level the density of states, per eV and atom and averaged over about 0.1 eV, is highest (0.79) at +1.30 eV. Within 1.5 eV of the Fermi level it is lowest (0.18) at −0.30 eV."]}, "run_times": {"this_property": ["Our DFT code, r²SCAN single point with density of states (18 atoms, 245 k-points, 1,296-point k-mesh for the density of states): 46 s on 16 vCPUs (AMD EPYC)."]}}